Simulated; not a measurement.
{"formula": "Ga3AlP4", "space_group": "P-43m", "property": "a dopant's or impurity's charge states, levels and formation energy", "of": {"defect": "V on Al's site"}, "series": ["Guests on Al's site in Ga3AlP4 (P-43m)", "V on Al's site in different crystals"], "results": {"r²SCAN": {"method": {"name": "r²SCAN supercell at one k-point, searched from several starting structures in PBEsol, corrected for its size, and set against HSE06's band edges, with the energies of the states that are stable or nearly so from a larger supercell of 96 atoms", "program": "VASP 6.6.1 for the supercells and the alignment of the band edges, and our DFT code for the host's permittivities, gap in HSE06 and competing phases, with our own scripts for the search, the relaxations and the size correction", "known_error": "As it's run here, against 45 measured levels of 3d metals on a site (19 in Si or Ge), this method was 0.21 eV off on average, or 17% of the gap (101% at worst), and mostly too high, where guessing mid-gap is 24% off. Any that it didn't find in the gap (8) count as at its edge. That missed our pass mark, since it often mistook the change from one guest to another. As it's run here, 30 levels of 3d metals were 0.19 eV from measured ones on average, or 22% of their mean depth, and mostly too high. Any that it didn't find in the gap (1) count as at its edge. The tests of the method as it's run here weren't blind: the calculation, and our rules for which values count, were refined after results on those cases had been seen, though nothing was fitted to them. With earlier builds and no larger supercell, a blind test passed our mark on 28 levels of Ti to Cu, nearly all in tetrahedral semiconductors, whose depths were 0.18 eV from measured ones on average (21% of the mean depth), though both in gaps of over 3.5 eV were 0.8 eV too high. Formation energies were checked only for 8 interstitial 3d metals in Si, and were 0.43 eV (16%) from measured ones on average, and mostly too low.", "formation_energies": "They are VASP's, all lowered by 0.04 eV, which is our DFT code's difference from it on single points at a charge of 0, each with its own elements. That is because VASP's PAW files here are lighter."}, "values": {"host_band_gap_in_HSE06_eV": 2.29, "stable_charges": [1, 0, -1], "transition_levels": [{"charges": "+1/0", "above_valence_band_eV": 0.14, "below_conduction_band_eV": 2.15}, {"charges": "0/-1", "above_valence_band_eV": 1.83, "below_conduction_band_eV": 0.45}], "formation_energy_with_fermi_level_at_valence_band_top_eV": {"+2": 1.55, "+1": 1.34, "0": 1.48, "-1": 3.31, "-2": 5.91, "-3": 8.87}, "formation_energy_with_fermi_level_in_mid_gap_eV": 1.48, "growth_for_these_energies": {"favours_the_defect": "most", "chemical_potentials_from_elements_at_0_K_eV": {"V": -1.72, "Al": -1.37}, "in_equilibrium_with": ["solid AlP from the Materials Project", "solid VP from the Materials Project"]}, "unpaired_electrons": {"+1": 1, "0": 2, "-1": 3}, "capture_of_a_carrier": {"charge_before": -1, "captures": "hole", "zero_phonon_line_eV": 1.84, "relaxation_energy_eV": 0.16, "mean_phonon_energy_meV": 29, "huang_rhys_factor": 5.6, "classical_barrier_to_nonradiative_capture_eV": 4.25, "emission_peak_if_radiative_eV": 1.67, "emission_width_at_300_K_eV": 0.23}}, "bader_charges": {"method": "Bader's partition of r²SCAN's density in our DFT code, on VASP's structures and spins, in units of e. They are usually much smaller than formal charges.", "by_the_cell's_charge": {"+1": {"guest": 1.37, "atom_that_it_replaces": 2.21, "nearest_neighbours": [{"element": "P", "count": 4, "mean_charge": -0.97, "in_the_perfect_crystal": -1.24}]}, "0": {"guest": 1.31, "atom_that_it_replaces": 2.21, "nearest_neighbours": [{"element": "P", "count": 4, "mean_charge": -1.01, "in_the_perfect_crystal": -1.24}]}, "−1": {"guest": 1.19, "atom_that_it_replaces": 2.21, "nearest_neighbours": [{"element": "P", "count": 4, "mean_charge": -1.04, "in_the_perfect_crystal": -1.24}]}}}, "second_code": {"method": "Our DFT code repeated the stable states in r²SCAN as single points on VASP's structures and spins, with its own PAW files and its own energies of the elements. It then searched each for a lower electronic state, with the spin free and the atoms held. The structures, the band edges, any change in a larger supercell and any hydrogen-like estimate are taken from the first calculation, so those aren't checked.", "levels_above_valence_band": {"(+1/0)": {"VASP_eV": 0.14, "dft_eV": 0.14, "difference_as_percent_of_the_gap": 0.0}, "(0/−1)": {"VASP_eV": 1.83, "dft_eV": 1.83, "difference_as_percent_of_the_gap": -0.2}}, "formation_energy_from_the_elements_in_mid_gap": {"VASP_eV": 1.17, "dft_eV": 1.13, "difference_as_percent": -3.8}, "search_by_charge": {"+1": "It found no state more than 0.05 eV lower.", "0": "It found no state more than 0.05 eV lower.", "−1": "It found no state more than 0.05 eV lower."}}}, "HSE06": {"method": {"name": "HSE06 supercell at one k-point, with the atoms relaxed from where r²SCAN left them after a search in PBEsol, and corrected for its size, with r²SCAN's changes of energy in a larger supercell of 96 atoms", "program": "Our DFT code, after the semilocal runs in VASP 6.6.1, with our own scripts for the search, the relaxations and the size correction", "known_error": "As it's run here, against 45 measured levels of 3d metals on a site (19 in Si or Ge), this method was 0.18 eV off on average, or 16% of the gap (101% at worst), where guessing mid-gap is 24% off. Any that it didn't find in the gap (7) count as at its edge. That missed our pass mark, since it often mistook the change from one guest to another. As it's run here, 30 levels of 3d metals were 0.18 eV from measured ones on average, or 21% of their mean depth. Any that it didn't find in the gap (5) count as at its edge. The tests of the method as it's run here weren't blind: the calculation, and our rules for which values count, were refined after results on those cases had been seen, though nothing was fitted to them."}, "values": {"host_band_gap_eV": 2.29, "stable_charges": [0, -1], "transition_levels": [{"charges": "0/-1", "above_valence_band_eV": 1.73, "below_conduction_band_eV": 0.56}], "capture_of_a_carrier": {"charge_before": -1, "captures": "hole", "zero_phonon_line_eV": 1.73, "relaxation_energy_eV": 0.19, "mean_phonon_energy_meV": 31, "huang_rhys_factor": 6.0, "classical_barrier_to_nonradiative_capture_eV": 3.18, "emission_peak_if_radiative_eV": 1.54, "emission_width_at_300_K_eV": 0.24}}}, "DD-RSH-CAM": {"method": {"name": "DD-RSH-CAM supercell at one k-point, with the atoms relaxed from where r²SCAN left them after a search in PBEsol, and corrected for its size, with r²SCAN's changes of energy in a larger supercell of 96 atoms", "program": "Our DFT code, after the semilocal runs in VASP 6.6.1, with our own scripts for the search, the relaxations and the size correction", "known_error": "As it's run here, against 42 measured levels of 3d metals on a site (19 in Si or Ge), this method was 0.23 eV off on average, or 19% of the gap (89% at worst), where guessing mid-gap is 24% off. Any that it didn't find in the gap (7) count as at its edge. That missed our pass mark, since it often mistook the change from one guest to another. It gave no value for 3 more. As it's run here, 27 levels of 3d metals were 0.44 eV from measured ones on average, or 51% of their mean depth. We count that as a miss. Any that it didn't find in the gap (7) count as at its edge. It gave no value for 3 more, which may be the harder ones. The tests of the method as it's run here weren't blind: the calculation, and our rules for which values count, were refined after results on those cases had been seen, though nothing was fitted to them."}, "values": {"host_band_gap_eV": 2.37, "stable_charges": [0, -1], "transition_levels": [{"charges": "0/-1", "above_valence_band_eV": 1.7, "below_conduction_band_eV": 0.68}], "capture_of_a_carrier": {"charge_before": -1, "captures": "hole", "zero_phonon_line_eV": 1.7, "relaxation_energy_eV": 0.22, "mean_phonon_energy_meV": 33, "huang_rhys_factor": 6.8, "classical_barrier_to_nonradiative_capture_eV": 2.45, "emission_peak_if_radiative_eV": 1.48, "emission_width_at_300_K_eV": 0.27}}}}, "agreement": "The functionals r²SCAN, HSE06 and DD-RSH-CAM agree that this defect can turn negative (an acceptor level), but not on whether it can also turn positive (a donor level): in r²SCAN it is stable at a charge of +1, 0 and −1; in HSE06 and DD-RSH-CAM at 0 and −1. A level counts here however deep it is, and needn't dope the crystal. The one level that can be compared is (0/−1): r²SCAN, HSE06 and DD-RSH-CAM put it 80%, 76% and 72% of the way up their gaps, and differ by 8% of the gap. These results aren't independent: the hybrids start from r²SCAN's structures and spins, or from each other's, and try no other charge, and r²SCAN takes HSE06's band edges.", "formation_energy_from_the_elements_in_mid_gap": {"about": "The guest comes from its element at 0 K, and any atom that it replaces returns to its own, so no compound limits their chemical potentials. The Fermi level is in the middle of HSE06's gap, and each method has its own lowest charge there. The elements have r²SCAN's structures and magnetic orders in each method, but for weak moments and moves worth under 0.05 eV, and any change that r²SCAN found in a larger supercell is added in each. Unless it's noted otherwise, the r²SCAN and rev-vdW-DF2 values are VASP's, shifted by our DFT code's difference from it on single points in r²SCAN. The HSE06 value comes from the same code and supercells as its levels, with no dispersion forces. The rev-vdW-DF2 value comes from single points in VASP on r²SCAN's structures and spins, at each charge within 0.5 eV of the lowest in r²SCAN. HSE06's and rev-vdW-DF2's formation energies haven't been checked against measurements. HSE06's value rests on elemental V, and a hybrid is poorly suited to a metal with partly filled d bands.", "r²SCAN": {"program": "VASP, shifted towards our DFT code", "charge": 0, "energy_eV": 1.13}, "HSE06": {"program": "our DFT code", "charge": 0, "energy_eV": 0.61, "by_charge_with_fermi_level_at_valence_band_top_eV": {"0": 0.61, "−1": 2.33}}, "rev-vdW-DF2": {"program": "VASP, shifted towards our DFT code", "charge": 0, "energy_eV": 1.65}, "agreement": {"on_the_sign": "they agree", "spread_eV": 1.04, "spread_as_percent_of_the_mean_size": 92}}, "explaining_quantities": {"about": "These are for the first supercell, and the charges that came out stable, except those whose energy is only an estimate. Each functional relaxes from the last one's structure, and stops once it's predicted to gain under 8 meV more (16 in r²SCAN, after its first step), so distances may be a few hundredths of an Å off its own minimum, or still the last one's. One k-point can split bonds that should be equal, by as much as 6% for a soft centre in a narrow gap, and so a splitting of that size doesn't show a real distortion. A guest's move off its site may be false too. Orbitals are Kohn–Sham ones at the supercell's one k-point, which misses the band edges, and count from that functional's own valence-band top with no correction for the cell's charge, so they aren't transition levels. The nearest atoms needn't all be bonded.", "host_band_edges_on_r²SCAN's_structure_with_the_mean_potentials_aligned": {"r²SCAN": {"valence_band_top_eV": 0.0, "conduction_band_bottom_eV": 1.89}, "HSE06": {"valence_band_top_eV": -0.26, "conduction_band_bottom_eV": 2.03}}, "host_static_permittivity_in_r²SCAN_principal_values": [10.9, 10.9, 10.9], "r²SCAN": {"moments_and_shares": "within VASP's atomic spheres", "nearest_atoms_of_the_replaced_atom_Å": {"P": [2.36, 2.36, 2.36, 2.36]}, "by_charge": {"+1": {"nearest_atoms_Å": {"P": [2.34, 2.34, 2.34, 2.34]}, "guest_off_its_site_Å": 0.02, "largest_move_of_a_host_atom_Å": 0.05, "the_cell's_moment_μB": 1, "moment_on_the_guest_μB": 1.14, "highest_filled_orbital": {"eV": -0.36, "percent_on_the_guest": 63}, "lowest_empty_orbital": {"eV": 0.13, "percent_on_the_guest": 77}}, "0": {"nearest_atoms_Å": {"P": [2.38, 2.38, 2.38, 2.38]}, "guest_off_its_site_Å": 0.01, "largest_move_of_a_host_atom_Å": 0.02, "the_cell's_moment_μB": 2, "moment_on_the_guest_μB": 1.84, "highest_filled_orbital": {"eV": -0.1, "percent_on_the_guest": 74}, "lowest_empty_orbital": {"eV": 1.55, "percent_on_the_guest": 68}}, "-1": {"nearest_atoms_Å": {"P": [2.39, 2.39, 2.41, 2.41]}, "guest_off_its_site_Å": 0.14, "largest_move_of_a_host_atom_Å": 0.13, "the_cell's_moment_μB": 3, "moment_on_the_guest_μB": 2.26, "highest_filled_orbital": {"eV": 1.36, "percent_on_the_guest": 68}, "lowest_empty_orbital": {"eV": 2.05, "percent_on_the_guest": 50}}}}, "HSE06": {"moments_and_shares": "Hirshfeld's and Voronoi's, in our DFT code", "nearest_atoms_of_the_replaced_atom_Å": {"P": [2.36, 2.36, 2.36, 2.36]}, "by_charge": {"0": {"no_atom_moved_in_this_functional": true, "nearest_atoms_Å": {"P": [2.38, 2.38, 2.38, 2.38]}, "guest_off_its_site_Å": 0.01, "largest_move_of_a_host_atom_Å": 0.02, "the_cell's_moment_μB": 2, "moment_on_the_guest_μB": 1.92, "highest_filled_orbital": {"eV": -0.58, "percent_on_the_guest": 16}, "lowest_empty_orbital": {"eV": 2.12, "percent_on_the_guest": 43}}, "-1": {"nearest_atoms_Å": {"P": [2.4, 2.4, 2.42, 2.42]}, "guest_off_its_site_Å": 0.14, "largest_move_of_a_host_atom_Å": 0.14, "the_cell's_moment_μB": 3, "moment_on_the_guest_μB": 2.5, "highest_filled_orbital": {"eV": 1.04, "percent_on_the_guest": 49}, "lowest_empty_orbital": {"eV": 2.56, "percent_on_the_guest": 12}}}}, "DD-RSH-CAM": {"moments_and_shares": "Hirshfeld's and Voronoi's, in our DFT code", "nearest_atoms_of_the_replaced_atom_Å": {"P": [2.35, 2.35, 2.35, 2.35]}, "by_charge": {"0": {"nearest_atoms_Å": {"P": [2.4, 2.4, 2.4, 2.4]}, "guest_off_its_site_Å": 0.01, "largest_move_of_a_host_atom_Å": 0.05, "the_cell's_moment_μB": 2, "moment_on_the_guest_μB": 1.99, "highest_filled_orbital": {"eV": -0.64, "percent_on_the_guest": 3}, "lowest_empty_orbital": {"eV": 2.35, "percent_on_the_guest": 37}}, "-1": {"nearest_atoms_Å": {"P": [2.43, 2.43, 2.45, 2.45]}, "guest_off_its_site_Å": 0.15, "largest_move_of_a_host_atom_Å": 0.19, "the_cell's_moment_μB": 3, "moment_on_the_guest_μB": 2.61, "highest_filled_orbital": {"eV": 0.68, "percent_on_the_guest": 41}, "lowest_empty_orbital": {"eV": 2.71, "percent_on_the_guest": 5}}}}}, "structure": {"host": {"relaxed_in": "r²SCAN", "relaxed_by": "our DFT code", "cell": {"a": 5.459}, "sites": [["Ga", "3c", 0, 0.5, 0.5], ["Al", "1a", 0, 0, 0], ["P", "4e", 0.25, 0.25, 0.25]], "starting_structure": "an ordered model of a disordered alloy, made by putting other elements into a structure from the Materials Project or the Crystallography Open Database and relaxing it with the learned potential PET-OMat"}, "defect_in_r²SCAN": {"supercell_vectors_Å": [[-5.459, -5.459, 5.459], [-5.459, 5.459, 5.459], [-5.459, 0.0, -10.919]], "the_16_nearest_atoms_from_the_guest_by_charge_Å": {"+1": [["P", 1.35, 1.37, 1.34], ["P", -1.33, -1.39, 1.33], ["P", -1.34, 1.37, -1.35], ["P", 1.34, -1.39, -1.34], ["Ga", -2.72, 0.02, 2.73], ["Ga", 2.74, -0.04, 2.73], ["Ga", -2.73, -0.04, -2.74], ["Ga", 2.73, 0.02, -2.74], ["Ga", -0.01, 2.74, 2.74], ["Ga", -2.75, 2.74, 0.02], ["Ga", 0.04, -2.76, 2.73], ["Ga", 0.03, 2.74, -2.76], ["Ga", -2.74, -2.76, -0.04], ["Ga", -0.03, -2.75, -2.75], ["Ga", 2.76, 2.74, -0.03], ["Ga", 2.75, -2.76, 0.02]], "0": [["P", 1.38, 1.37, 1.37], ["P", -1.37, 1.37, -1.38], ["P", -1.37, -1.38, 1.37], ["P", 1.37, -1.38, -1.37], ["Ga", 0.0, 2.73, 2.73], ["Ga", -2.74, 2.73, 0.0], ["Ga", -2.73, -0.01, 2.73], ["Ga", 2.74, 2.73, -0.01], ["Ga", 0.01, 2.73, -2.74], ["Ga", 2.74, -0.01, 2.73], ["Ga", -2.73, -0.01, -2.74], ["Ga", 0.01, -2.74, 2.73], ["Ga", 2.74, -0.01, -2.74], ["Ga", -2.73, -2.75, -0.01], ["Ga", 0.0, -2.74, -2.74], ["Ga", 2.74, -2.74, 0.0]], "-1": [["P", 1.45, -1.23, -1.45], ["P", -1.44, -1.26, 1.43], ["P", 1.37, 1.48, 1.32], ["P", -1.32, 1.48, -1.36], ["Ga", 0.0, -2.59, 2.72], ["Ga", -2.74, -2.6, 0.0], ["Ga", 0.03, -2.59, -2.75], ["Ga", 2.76, -2.59, -0.05], ["Ga", 2.74, 0.16, 2.7], ["Ga", -2.7, 0.16, -2.73], ["Ga", -2.76, 0.13, 2.75], ["Ga", 0.04, 2.84, 2.69], ["Ga", -2.7, 2.85, -0.04], ["Ga", 2.78, 0.12, -2.78], ["Ga", 0.0, 2.85, -2.73], ["Ga", 2.74, 2.85, 0.0]]}}}, "notes": {"on all the methods": ["Charges from +2 to −4 were calculated, in a supercell of 48 atoms whose images lie 9.5 Å apart. There, at one mean-value k-point, away from Γ, VASP relaxed 53 defect structures with PBEsol, and then, with r²SCAN, the best at each charge that the defect held. A relaxation stops, often at its first step in the second functional, once it is predicted to gain under 4 meV more in the first or 8 meV in the second (16 after its first step), and that gain is counted. One that runs out of steps may have up to 50 meV left. The size correction (after Kumagai and Oba) uses a static permittivity of 10.9. Of the structures in PBEsol, 20 began from random distortions, at charges of +2, +1, 0, −1 and −2. Where PBEsol left other forms near the best there, the lowest few were relaxed in r²SCAN too. That stage found no clearly lower state that is counted.", "Only the nearest neighbours are listed, so longer bonds may be left out.", "Every value leaves out spin–orbit coupling, which in r²SCAN narrows the host's gap by 0.02 eV (1%).", "The host was relaxed with its symmetry kept. On a coarser k-mesh that both codes took, VASP's gap with the supercell's PAW files differs from our DFT code's in HSE06 by +0.000 eV (+0.0%), and in DD-RSH-CAM by +0.007 eV (+0.3%).", "DD-RSH-CAM's share of exact exchange comes from the electronic permittivity in r²SCAN, and wasn't made self-consistent. Fitted to the screening in the random-phase approximation on r²SCAN's bands, its inverse range is 1.25 Å⁻¹.", "The search can still miss a lower structure. In 91 settled defects of a random sample, twelve further random starting structures at each charge that they held lowered the least energy at some Fermi level by over 0.1 eV in 11, in r²SCAN's first supercell. The median of those falls was 0.4 eV (17% of the gap), and the largest 1.9 eV. Counting unstable charges too, 27 of 424 states fell by over 0.1 eV. This record's values include no such further random structures.", "To scale any error here, 0.1 eV is 4.4% of this crystal's gap in HSE06. The tests and other runs of ours that the methods' notes cite mostly used earlier builds of the programs."], "on r²SCAN": ["Aligned by the mean electrostatic potential, HSE06's valence-band top lies 0.26 eV below r²SCAN's, and its conduction-band bottom 0.14 eV above r²SCAN's, whose gap is 1.89 eV with the supercell's settings. Unless it is said below, a deep level stays put while those edges move, so its depth changes by that edge's shift.", "With r²SCAN, VASP also relaxed the states that are stable or nearly so in a larger supercell, of 96 atoms whose images lie 13.4 Å apart, and corrected them likewise. That changed their energies by −0.18 eV at +2, −0.10 eV at +1, −0.06 eV at 0 and −0.04 eV at −1. The results include those changes, while the structures and the relaxation that follows a capture are the first cell's. Any other charge takes the change of the nearest one that was repeated. Counting from the valence-band top, the first cell alone gave (+1/0) at 0.09 eV; (0/−1) at 1.82 eV.", "At a charge of +1, with one unpaired electron and 80% of the atoms' spin on one V, it has 4 P at 2.34 Å, where Al had 4 P at 2.36 Å. At a charge of 0, with two unpaired electrons and 86% of the atoms' spin on one V, it has 4 P at 2.38 Å, where Al had 4 P at 2.36 Å. At a charge of −1, with three unpaired electrons and 85% of the atoms' spin on one V, it has 4 P at 2.40 Å, where Al had 4 P at 2.36 Å.", "These energies put the crystal 3 meV per atom above its competing phases of other formulas, which is within the functional's error, so it is taken as level with them, which narrows the chemical potentials' range or fixes them.", "At a charge of −1 the defect can capture a hole from the valence-band top, which frees 1.84 eV. The atoms then move, by 1.9 amu^½ Å in mass-weighted distance, and give 0.16 eV to phonons, so the emission peaks at 1.67 eV. Of that relaxation, 0.04 eV is the correction for the cell's size, mostly for the ions' polarisation beyond it. The motion and its forces are only those within the cell. By the forces that set off that motion, the phonons' mean energy is 29 meV, and so the Huang–Rhys factor is 5.6. That makes the band 0.16 eV wide at half its height in the cold, and 0.23 eV at 300 K. The two states' parabolas cross 4.2 eV up, which is the classical barrier to capture without light. Any error in HSE06's gap passes into these energies. Stiff modes rule the phonons' mean energy, so the Huang–Rhys factor is a lower bound. This isn't the light of a transition within V's own d or f shells, which wasn't calculated. In our tests of an earlier version of this method in GaN, emission peaks were 0.15 to 0.9 eV too low, or 4 to 26% of its gap.", "Where V has a partly filled d or f shell, its levels are less sure, since r²SCAN misplaces such a shell.", "At a charge of +2, where it isn't stable, the last carriers may be the band's own, which only so small a cell holds near the defect. The size correction reaches 1.5 eV in the first supercell, so the energy at a charge of −3 is less sure. The level (+1/0) lies inside r²SCAN's own valence band, and would leave the gap if it moved with that edge to HSE06's.", "The chemical potentials rest on energies at 0 K in r²SCAN, by our DFT code, of the elements, the host and any competing phases, each relaxed within its symmetry and searched for lower magnetic states in small cells. Those phases were picked from lists of known and predicted crystals by earlier calculations and learned potentials' estimates, so one may have been missed. Unmeasured cells that seem to be only the host with a little of the guest weren't counted.", "The formation energy depends only on the difference between the two chemical potentials, and other pairs may give the same."], "on HSE06": ["Our DFT code then relaxed the perfect cell and six of the defect's structures in HSE06, on the same lattice. The perfect cell's atoms hardly moved. The valence-band top and the gap of 2.29 eV are HSE06's by our DFT code for the crystal's own cell, whose atoms were relaxed likewise, but on a k-mesh and with its symmetry kept. That hardly changed the gap.", "At each structure's end our DFT code searched for a lower electronic state, with the net spin free. The atoms were held in that search, so it can miss a state that is lower only once they have moved. For the states that count it found none more than 0.03 eV lower.", "With r²SCAN, VASP also relaxed the states that are stable or nearly so in a larger supercell, of 96 atoms whose images lie 13.4 Å apart, and corrected them likewise. That changed their energies by −0.18 eV at +2, −0.10 eV at +1, −0.06 eV at 0 and −0.04 eV at −1. HSE06 wasn't run in that cell, and its energies at those charges are given the same changes. Any other charge takes the change of the nearest one that was repeated.", "As the Fermi level rises through the gap, the defect's charge goes from 0 to −1. (0/−1) lies 1.73 eV above the valence-band top and 0.56 eV below the conduction-band bottom. No positive state was found to be stable in the gap (though the crossing (+1/0) lies only 0.16 eV inside the valence band).", "Counting from the valence-band top, the study from r²SCAN's energies, in the same gap, has (+1/0) at 0.14 eV; (0/−1) at 1.84 eV.", "At a charge of 0, with two unpaired electrons and 95% of the atoms' spin on one V, it has 4 P at 2.38 Å, where Al had 4 P at 2.36 Å. At a charge of −1, with three unpaired electrons and 83% of the atoms' spin on one V, it has 4 P at 2.41 Å, where Al had 4 P at 2.36 Å.", "The defect's own relaxation in HSE06 gained 0.01 eV at +2, 0.00 eV at +1, 0.00 eV at 0, 0.01 eV at −1, 0.01 eV at −2 and 0.01 eV at −3.", "At a charge of −1 the defect can capture a hole from the valence-band top, which frees 1.73 eV. The atoms then move, by 2.0 amu^½ Å in mass-weighted distance, and give 0.19 eV to phonons, so the emission peaks at 1.54 eV. Of that relaxation, 0.04 eV is the correction for the cell's size, mostly for the ions' polarisation beyond it. The motion and its forces are only those within the cell. By the forces that set off that motion, the phonons' mean energy is 31 meV, and so the Huang–Rhys factor is 6.0. That makes the band 0.18 eV wide at half its height in the cold, and 0.24 eV at 300 K. The two states' parabolas cross 3.2 eV up, which is the classical barrier to capture without light. Any error in HSE06's gap passes into these energies. Stiff modes rule the phonons' mean energy, so the Huang–Rhys factor is a lower bound. This isn't the light of a transition within V's own d or f shells, which wasn't calculated. This hybrid's light, as it's calculated here, wasn't checked against measurement.", "Where V has a partly filled d or f shell, its levels are less sure, since its starting structures and spins come from semilocal functionals, and a hybrid too can misplace such a shell."], "on DD-RSH-CAM": ["Our DFT code then relaxed the perfect cell and six of the defect's structures in DD-RSH-CAM, on the same lattice. The perfect cell's atoms moved by up to 0.01 Å, which gained 0.01 eV, and the defect's structures were given the same moves beforehand. The valence-band top and the gap of 2.38 eV are DD-RSH-CAM's by our DFT code for the crystal's own cell, whose atoms were relaxed likewise, but on a k-mesh and with its symmetry kept. That widened the gap by 0.01 eV. DD-RSH-CAM's share of exact exchange falls from 100% at short range to 11% at long range, which is the inverse of the crystal's electronic permittivity, and is half way between at 0.4 Å.", "At each structure's end our DFT code searched for a lower electronic state, with the net spin free. The atoms were held in that search, so it can miss a state that is lower only once they have moved. For the states that count it found none more than 0.03 eV lower.", "With r²SCAN, VASP also relaxed the states that are stable or nearly so in a larger supercell, of 96 atoms whose images lie 13.4 Å apart, and corrected them likewise. That changed their energies by −0.18 eV at +2, −0.10 eV at +1, −0.06 eV at 0 and −0.04 eV at −1. DD-RSH-CAM wasn't run in that cell, and its energies at those charges are given the same changes. Any other charge takes the change of the nearest one that was repeated.", "As the Fermi level rises through the gap, the defect's charge goes from 0 to −1. (0/−1) lies 1.70 eV above the valence-band top and 0.68 eV below the conduction-band bottom. No positive state was found to be stable in the gap (though the crossing (+1/0) lies only 0.46 eV inside the valence band).", "Counting from the valence-band top, the study from r²SCAN's energies, in HSE06's gap of 2.3 eV, has (+1/0) at 0.14 eV; (0/−1) at 1.84 eV. That puts (+1/0) 2.15 eV and (0/−1) 0.45 eV below HSE06's conduction-band bottom.", "At a charge of 0, with two unpaired electrons and 95% of the atoms' spin on one V, it has 4 P at 2.40 Å, where Al had 4 P at 2.35 Å. At a charge of −1, with three unpaired electrons and 87% of the atoms' spin on one V, it has 4 P at 2.44 Å, where Al had 4 P at 2.35 Å.", "In DD-RSH-CAM some of the charge is in a band at a charge of −3, so that state is left out.", "The defect's own relaxation in DD-RSH-CAM gained 0.01 eV at +2, 0.01 eV at +1, 0.01 eV at 0, 0.06 eV at −1 and 0.13 eV at −2.", "At a charge of −1 the defect can capture a hole from the valence-band top, which frees 1.70 eV. The atoms then move, by 2.0 amu^½ Å in mass-weighted distance, and give 0.22 eV to phonons, so the emission peaks at 1.48 eV. Of that relaxation, 0.04 eV is the correction for the cell's size, mostly for the ions' polarisation beyond it. The motion and its forces are only those within the cell. By the forces that set off that motion, the phonons' mean energy is 33 meV, and so the Huang–Rhys factor is 6.8. That makes the band 0.20 eV wide at half its height in the cold, and 0.27 eV at 300 K. The two states' parabolas cross 2.5 eV up, which is the classical barrier to capture without light. Any error in DD-RSH-CAM's gap passes into these energies. Stiff modes rule the phonons' mean energy, so the Huang–Rhys factor is a lower bound. This isn't the light of a transition within V's own d or f shells, which wasn't calculated. This hybrid's light, as it's calculated here, wasn't checked against measurement.", "Where V has a partly filled d or f shell, its levels are less sure, since its starting structures and spins come from semilocal functionals, and a hybrid too can misplace such a shell."]}, "run_times": ["HSE06 single point, with a search for lower states, in our DFT code, 2 runs (48 atoms): 100 to 119 s each on 8 vCPUs (AMD EPYC).", "HSE06 relaxation, with a search for lower states, in our DFT code, 7 runs (48 atoms): 137 to 1,210 s each on 8 vCPUs (AMD EPYC, Intel Xeon).", "HSE06 band edges of the host in our DFT code, 2 runs (8 atoms): 13 s each on 16 vCPUs (AMD EPYC).", "HSE06 relaxation of the host's own cell in our DFT code (8 atoms): 9 s on 8 vCPUs (AMD EPYC).", "DD-RSH-CAM single point, with a search for lower states, in our DFT code, 2 runs (48 atoms): 170 to 217 s each on 8 vCPUs (AMD EPYC, Intel Xeon).", "DD-RSH-CAM relaxation, with a search for lower states, in our DFT code, 7 runs (48 atoms): 154 to 1,798 s each on 8 vCPUs (AMD EPYC, Intel Xeon).", "DD-RSH-CAM band edges of the host in our DFT code, 2 runs (8 atoms): 11 s each on 16 vCPUs (AMD EPYC).", "DD-RSH-CAM relaxation of the host's own cell in our DFT code (8 atoms): 35 s on 8 vCPUs (Intel Xeon).", "HSE06 single point of a reference in our DFT code, 2 runs (1 atoms): 7 to 14 s each on 8 vCPUs (AMD EPYC).", "r²SCAN single point, with a search for lower states, in our DFT code, 4 runs (48 atoms): 28 to 86 s each on 8 vCPUs (AMD EPYC, Intel Xeon).", "r²SCAN single point of a reference in our DFT code, 2 runs (1 atoms): 2 to 3 s each on 8 vCPUs (AMD EPYC)."]}